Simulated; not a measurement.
{"formula": "ScAu8Ga2", "space_group": "C2/m", "property": "electric field gradients and quadrupole couplings", "method": {"name": "r²SCAN", "program": "dft", "known_error": "These runs use's own PAW data, which differ from the ground state's."}, "notes": ["The gradients are for atoms at rest. Vzz is the tensor's principal value of largest size. A coupling is the size of eQVzz/h, for the isotope's tabulated quadrupole moment Q (Stone, IAEA, INDC(NDS)-0833, 2021). A site's number counts its element's sites in the structure's order.", "Spin–orbit coupling is left out, which can move the gradients at and beside Au. In our tests it moved some heavy elements' by next to nothing, and Bi's in Bi₂Se₃ by over half."], "caution": "Some of these results are doubtful; see the notes after them.", "structure": {"cell": {"a": 16.022, "b": 3.706, "c": 7.096, "beta": 109.54}, "sites": [["Sc", "2a", 0, 0, 0], ["Au", "4i", 0.1282, 0, 0.4181], ["Au", "4i", 0.155, 0, 0.8329], ["Au", "4i", 0.3515, 0, 0.8743], ["Au", "4i", 0.4872, 0, 0.2934], ["Ga", "4i", 0.2774, 0, 0.3301]], "relaxed_in": "r²SCAN", "starting_structure": "a calculated one from the Alexandria database"}, "values": {"sites": {"Sc": {"Vzz_1e21_V_per_m2": -0.52, "asymmetry": 0.26, "isotope": "45Sc", "quadrupole_coupling_size_MHz": 2.76, "highest_NQR_line_MHz": 0.587}, "Au1": {"Vzz_1e21_V_per_m2": -6.69, "asymmetry": 0.31, "Vzz_axis": "along c (towards a neighbouring Au)", "isotope": "197Au", "quadrupole_coupling_size_MHz": 88.5, "highest_NQR_line_MHz": 44.9}, "Au2": {"Vzz_1e21_V_per_m2": -11.2, "asymmetry": 0.39, "Vzz_axis": "at 46° to its shortest bond (to Ga)", "isotope": "197Au", "quadrupole_coupling_size_MHz": 149, "highest_NQR_line_MHz": 76.1}, "Au3": {"Vzz_1e21_V_per_m2": -10.7, "asymmetry": 0.55, "Vzz_axis": "at 79° to its shortest bond (to Ga)", "isotope": "197Au", "quadrupole_coupling_size_MHz": 141, "highest_NQR_line_MHz": 74.0}, "Au4": {"Vzz_1e21_V_per_m2": -16.3, "asymmetry": 0.35, "Vzz_axis": "at 42° to its shortest bond (to Au)", "isotope": "197Au", "quadrupole_coupling_size_MHz": 216, "highest_NQR_line_MHz": 110}, "Ga": {"Vzz_1e21_V_per_m2": 5.45, "asymmetry": 0.57, "isotope": "69Ga", "quadrupole_coupling_size_MHz": 22.6, "highest_NQR_line_MHz": 11.9}}}, "ground_state": {"method": "r²SCAN", "program": "dft", "energy_above_hull_meV_per_atom": 57, "magnetic_order": "none"}, "notes_on_the_results": {"notes": ["By Löwdin's projections in the DFT code, Au2's d orbitals hold 9.66 electrons, and dxy + dx²−y² − (dxz + dyz)/2 − dz² is +0.06, with z along the axis of Vzz; Au3's d orbitals hold 9.67 electrons, and dxy + dx²−y² − (dxz + dyz)/2 − dz² is −0.03, with z along the axis of Vzz; Au4's d orbitals hold 9.70 electrons, and dxy + dx²−y² − (dxz + dyz)/2 − dz² is −0.02, with z along the axis of Vzz. These counts move charge from anions to cations, so they compare only between sites with like neighbours, and to about 0.03 electron. A positive imbalance makes Vzz more positive, but uneven p orbitals, which aren't counted, often outweigh it.", "The gradient at Au1, Au2, Au3 and Au4 is less sure than the known error says. Those of linear gold(I) were 11 to 38% too small, and those of square-planar gold(III) up to 1.9 mm/s off, most of all where the measured one is near zero.", "At Sc and Ga, a coarser mesh of k-points may change the gradient by up to a quarter, or by 0.04 × 10²¹ V/m² where it is small.", "The remaining notes are on the crystal's structure and ground state.", "The crystal's relaxation moved far from the starting structure."]}, "run_times": {"this_property": ["r²SCAN single point with electric field gradients (11 atoms, 972 k-points): 23 s on 16 vCPUs (Intel Xeon).", "r²SCAN single point with electric field gradients on a coarser k-mesh as a check (11 atoms, 450 k-points): 24 s on 4 vCPUs (AMD EPYC).", "r²SCAN single point (11 atoms, 450 k-points): 33 s on 16 vCPUs (Intel Xeon).", "Together these used 17 vCPU-minutes."]}}